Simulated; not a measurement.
{"formula": "Nb5Ru4Si4", "space_group": "I4/m", "property": "orbital make-up of the electronic states", "method": {"name": "r²SCAN, with Löwdin's projections of the states", "program": "our DFT code", "known_error": "In our tests on 61 crystals, our DFT code and VASP agreed within 0.05 eV on a centre and 1 point on a share nine times in ten, but another choice of orbitals often changes a share by 10 to 60% of itself, and typically moves a centre by 0.1 eV, or by 0.3 for an early metal's d and 0.7 for a metal's p."}, "notes": ["Our DFT code projects the states on free atoms' orbitals, made orthogonal by Löwdin's method, and our own script averages over energy, so counts and shares are approximate.", "A shell's centre is the mean energy of the middle 80% of its filled states, over all its element's atoms, and its marks are the means around their 10% and 90% points. Its count includes its share of the bonds, so a formally empty shell has one too.", "Energies are from the Fermi level, and states are counted down to −12 eV, or −17 for Nb 4d and Si 3p. A shell may have gaps between its marks, so its centre is a mean and needn't be a level. Weight in a distant band can pull a mark far out, and the centre too.", "Densities of states are of both spins, and are converged to about 5%, except beside narrow peaks and in dips. Those at the Fermi level are averaged over about 0.1 eV, so beside a steep edge they take in its tail.", "The rest of the states lies in shells that aren't named, such as most elements' outer s, or in no orbital, as between the atoms. Most metals' empty p shells aren't projected on, so their neighbours' counts and shares take in part of that weight."], "structure": {"cell": {"a": 10.299, "c": 3.699}, "sites": [["Nb", "2a", 0, 0, 0], ["Nb", "8h", 0.2996, 0.375, 0], ["Ru", "8h", 0.1028, 0.5785, 0], ["Si", "8h", 0.0613, 0.2488, 0]], "relaxed_in": "r²SCAN", "starting_structure": "a calculated one from the Alexandria database"}, "values": {"filled_shells": {"Nb 4d": {"electrons_per_atom": 4.3, "centre_eV": -2.53, "lower_mark_eV": -5.9, "upper_mark_eV": -0.7}, "Ru 4d": {"electrons_per_atom": 7.3, "centre_eV": -3.22, "lower_mark_eV": -5.8, "upper_mark_eV": -1.0}, "Si 3p": {"electrons_per_atom": 2.8, "centre_eV": -3.91, "lower_mark_eV": -5.9, "upper_mark_eV": -1.5}}, "states_at_the_fermi_level_per_eV_per_atom": 0.44, "mean_states_per_eV_per_atom_in_ranges_from_the_fermi_level": {"−1.5 to 0 eV": 0.65, "−0.3 to 0 eV": 0.54, "0 to 0.3 eV": 0.5, "0 to 1.5 eV": 0.71}, "shares_at_the_fermi_level_percent": {"Nb 4d": 49, "Ru 4d": 38, "Si 3p": 6, "the rest": 6}, "states_at_the_fermi_level_per_eV_per_atom_of_its_element": {"Nb 4d": 0.57, "Ru 4d": 0.55, "Si 3p": 0.091}}, "ground_state": {"method": "r²SCAN", "program": "our DFT code", "energy_above_hull_meV_per_atom": 56, "magnetic_order": "none"}, "notes_on_the_results": {"notes": ["Within 1.5 eV of the Fermi level the density of states, per eV and atom and averaged over about 0.1 eV, is highest (1.10) at the lower end of that range. Within 1.5 eV of the Fermi level it is lowest (0.42) at −0.50 eV."]}, "run_times": {"this_property": ["Our DFT code, r²SCAN single point with density of states (13 atoms, 10×10×10 k-mesh, 19×19×19 k-mesh for the density of states): 52 s on 16 vCPUs (AMD EPYC)."]}}